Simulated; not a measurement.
{"material": "amorphous SiO₂/largely crystalline HfO₂ with an oxide layer of 75% Sr and 25% Ho", "family": "dipole layers between amorphous silica and largely crystalline hafnia", "design": {"dopant": "Sr", "codopant": "Ho", "share": 25}, "added_cations_1e14_per_cm2": {"Ho": 1.81, "Sr": 5.44}, "method": "Learned potentials made this structure. NEP89 quenched the two films, and PET-MAD relaxed them, and then, with every mass set to 25 u, melted the middle of the stack at 5000 K, held it at 3200 K for 4.5 ps, cooled it to 1400 K in 9 ps and then to 100 K, and relaxed it. r²SCAN in our DFT code at 500 eV (PAW, Γ point, dipole correction) then relaxed it for up to 12 steps, towards 0.12 eV/Å. Atoms tagged 0 stayed where the potentials put them, and those tagged 2 moved as one body. The undoped stacks' and crystalline oxides' values were calculated beforehand in our DFT code, with the same PAW files. A threshold shift is the vacuum step of a blank, which is the same stack with a layer of HfO₂, less this stack's. The learned potential is poor for open 4f shells, so it melted Y in place of Ho, and only the DFT relaxation tells the two apart. There Ho is trivalent, with its 4f electrons held in the core, so their levels are left out of the gap.", "check_against_measurements": "This method missed its check: for six elements, differences between mean shifts were 0.32 V off, where 0.25 was allowed and predicting no change gives 0.44. That supports a large change's direction, and not its size. The other quantities are unchecked. No measured shift was compared for Ho. Measured with Sr alone, in other stacks: the most negative of five caps of unknown dose (Kirsch et al., Applied Physics Letters, 2008), whose shifts were 0.25 to 0.6 V in size (Sivasubramani et al., VLSI Symposium 2007).", "limits": "There is no silicon channel, gate metal or fixed charge, and the layer was put at the interface by hand. The potentials have no explicit long-range electrostatics. PET-MAD's energies favour large dipoles more than r²SCAN's do, so it probably exaggerates differences between layers. The slab's free faces can set its gap. The melt's height is fixed by an assumed volume for each oxide, which the added thickness mostly repeats.", "note": "This is one small glass. Its step scatters from glass to glass by 0.6 to 1.2 V, depending on the layer, so only the mean of many is a prediction. A state's shares are as our DFT code divides it among the atoms, and another division would give other shares.", "caution": "Some of these results are doubtful; see the notes after them.", "zero_of_the_shifts": "The blank only adds HfO₂ to HfO₂, which should shift nothing, yet its vacuum step lies 0.26 ± 0.05 V from that of the stack with no layer, for an unknown cause. So the zero of these shifts is unsure by about that much, and those from the blank were mostly more negative than the measured ones.", "threshold_shift_of_all_cells_V": {"mean": -0.954, "standard_error": 0.081, "cells": 128, "mean_from_the_stack_with_no_layer": -0.689}, "r2SCAN": {"vacuum_step_hafnia_less_silica_eV": 0.79, "slab_gap_eV": 3.37, "highest_filled_state_shares": {"O": 0.94, "Si": 0.01, "Hf": 0.04, "Sr": 0.01, "Ho": 0.0}, "lowest_empty_state_shares": {"O": 0.67, "Si": 0.18, "Hf": 0.0, "Sr": 0.15, "Ho": 0.0}, "threshold_shift_V": -2.08, "largest_force_left_eV_per_angstrom": 0.046, "dopants": {"Ho": {"effective_coordination_number": 6.22, "oxygen_bond_angstrom": 2.27, "share_of_its_oxygens_on_Si": 0.08, "share_of_its_oxygens_on_Hf": 0.92}, "Sr": {"effective_coordination_number": 5.38, "oxygen_bond_angstrom": 2.499, "share_of_its_oxygens_on_Si": 0.76, "share_of_its_oxygens_on_Hf": 0.36}}, "Si_O_Si_bridges": 41, "oxygens_on_one_Si": 13, "O_O_bonds": 0}, "structure_from_the_learned_potentials": {"cell_angstrom": [10.5, 10.5, 29.0], "elements": "O Si O Si O O O Si Si Si Si O O O O O O O Si O O O O O O O O Si Si O O O Si Si Si Si O O O O O Si O Si Si O O Si O O O Si Si Si O O Si O O O O O O O O O O Si Si O O Si O O O Hf Hf O O O O Hf Hf O O Hf O O O Hf Hf O Hf O O O O O O Hf Hf Hf O Hf Hf O O O O O O O O O Hf Hf Hf O O O O Hf Hf O O O Hf O O Hf O Hf Hf O Hf O O O O Hf O O O O O Sr O Sr Ho Sr O O O O O Sr Sr O O Ho Sr", "tags": "00011100100010000111001100100010110000110000111000011111110011111011111012211122112222122111112111222211121111111112222122222211112121212212222211111111111111111", "positions_angstrom": [[5.39, 8.342, 5.718], [2.246, 3.444, 5.802], [2.34, 6.485, 7.786], [2.119, 8.843, 11.573], [9.384, 5.233, 10.818], [6.116, 9.443, 12.809], [1.194, 2.421, 5.084], [0.856, 8.887, 6.3], [7.318, 3.706, 10.274], [4.861, 2.137, 6.416], [2.404, 6.354, 6.157], [0.125, 1.775, 7.409], [8.102, 7.535, 11.836], [1.341, 10.381, 5.863], [5.27, 7.155, 8.033], [6.27, 3.005, 6.428], [5.158, 4.375, 8.277], [3.677, 3.437, 10.169], [0.838, 1.186, 10.941], [2.243, 8.066, 10.128], [3.773, 2.955, 5.509], [7.704, 4.504, 8.312], [9.304, 9.231, 13.966], [4.143, 4.811, 12.279], [3.962, 6.274, 5.788], [1.108, 8.76, 7.898], [7.432, 7.742, 9.142], [6.443, 4.4, 7.281], [5.823, 9.786, 6.332], [7.312, 9.922, 5.743], [9.682, 8.588, 9.722], [1.628, 7.661, 5.562], [5.662, 5.334, 12.286], [6.906, 3.707, 14.786], [0.986, 2.712, 8.389], [5.941, 8.342, 8.889], [6.418, 5.698, 6.289], [5.719, 9.681, 7.96], [2.572, 2.727, 12.513], [0.99, 8.267, 12.577], [4.353, 1.982, 7.967], [0.433, 1.247, 5.906], [5.031, 0.62, 5.858], [8.786, 10.09, 6.295], [10.436, 8.011, 13.825], [5.294, 8.567, 10.332], [3.564, 8.736, 12.274], [1.553, 7.498, 8.799], [9.752, 8.802, 6.032], [9.444, 0.815, 5.444], [1.853, 4.984, 5.467], [2.983, 3.894, 11.571], [0.304, 5.052, 10.186], [5.156, 8.501, 11.981], [1.801, 10.416, 11.327], [0.112, 1.698, 12.263], [8.243, 8.275, 10.526], [6.213, 2.608, 9.727], [0.121, 3.906, 9.036], [8.699, 10.322, 7.911], [7.853, 9.925, 10.421], [8.228, 2.873, 11.234], [7.629, 4.392, 16.078], [0.454, 6.424, 9.265], [1.606, 1.98, 9.705], [2.088, 3.343, 7.401], [1.616, 4.797, 11.128], [9.153, 10.128, 9.426], [4.777, 3.052, 9.114], [10.092, 0.725, 9.974], [10.428, 3.672, 15.35], [5.295, 6.881, 6.432], [8.418, 9.116, 18.85], [7.812, 0.604, 23.912], [7.484, 9.354, 22.098], [4.778, 6.059, 19.773], [4.277, 2.577, 16.581], [0.895, 0.617, 20.204], [10.253, 0.609, 23.861], [4.955, 9.361, 21.902], [3.72, 7.723, 19.511], [4.814, 2.188, 19.813], [1.122, 4.104, 22.387], [2.561, 4.103, 23.914], [5.002, 7.609, 23.86], [8.958, 5.854, 23.487], [5.522, 2.969, 15.08], [7.812, 4.104, 23.916], [2.235, 2.354, 22.099], [9.986, 2.436, 19.734], [7.228, 7.67, 18.107], [0.898, 4.054, 20.253], [9.314, 2.294, 16.062], [6.166, 0.654, 20.231], [2.562, 0.603, 23.913], [3.066, 4.102, 16.537], [0.59, 8.189, 15.327], [0.383, 9.631, 17.872], [7.484, 2.356, 22.1], [3.706, 5.854, 23.488], [3.707, 9.353, 23.487], [6.372, 4.106, 22.388], [8.603, 6.228, 18.543], [10.164, 5.759, 19.772], [9.687, 9.501, 16.175], [2.234, 9.354, 22.099], [5.934, 4.024, 20.182], [6.283, 7.641, 20.252], [6.613, 4.846, 13.567], [3.665, 0.337, 19.626], [0.712, 2.463, 18.082], [5.892, 2.179, 18.036], [8.877, 4.105, 19.964], [6.457, 4.942, 10.913], [7.442, 0.542, 18.436], [1.121, 0.604, 22.388], [8.958, 2.355, 23.489], [10.253, 4.11, 23.857], [10.207, 2.362, 21.903], [0.413, 7.644, 20.237], [7.813, 7.604, 23.913], [1.122, 7.605, 22.385], [8.957, 9.354, 23.488], [2.562, 7.603, 23.911], [10.206, 9.364, 21.902], [10.206, 5.863, 21.902], [4.863, 9.275, 19.793], [8.209, 7.928, 16.358], [8.584, 2.424, 18.007], [2.035, 4.116, 18.254], [2.234, 5.853, 22.099], [10.148, 9.501, 19.78], [6.372, 7.604, 22.387], [5.913, 6.065, 18.085], [6.371, 0.604, 22.387], [3.368, 4.788, 19.518], [7.485, 5.854, 22.101], [10.253, 7.61, 23.858], [0.763, 5.633, 18.119], [3.707, 2.354, 23.489], [4.957, 2.36, 21.905], [5.002, 4.108, 23.86], [5.003, 0.606, 23.859], [4.956, 5.863, 21.904], [3.346, 2.46, 18.493], [9.765, 4.067, 12.934], [8.864, 0.744, 19.892], [9.965, 5.932, 16.166], [2.036, 0.644, 18.112], [8.987, 6.38, 7.97], [8.14, 0.326, 16.553], [5.997, 9.423, 18.119], [8.041, 2.579, 14.343], [9.771, 6.544, 13.81], [5.496, 6.942, 12.46], [1.843, 1.214, 14.078], [8.044, 0.695, 12.63], [0.019, 0.782, 15.603], [3.154, 1.058, 16.182], [7.322, 4.261, 18.408], [7.374, 7.573, 14.053]]}, "structure_after_r2SCAN": {"cell_angstrom": [10.5, 10.5, 29.0], "elements": "O Si O Si O O O Si Si Si Si O O O O O O O Si O O O O O O O O Si Si O O O Si Si Si Si O O O O O Si O Si Si O O Si O O O Si Si Si O O Si O O O O O O O O O O Si Si O O Si O O O Hf Hf O O O O Hf Hf O O Hf O O O Hf Hf O Hf O O O O O O Hf Hf Hf O Hf Hf O O O O O O O O O Hf Hf Hf O O O O Hf Hf O O O Hf O O Hf O Hf Hf O Hf O O O O Hf O O O O O Sr O Sr Ho Sr O O O O O Sr Sr O O Ho Sr", "tags": "00011100100010000111001100100010110000110000111000011111110011111011111012211122112222122111112111222211121111111112222122222211112121212212222211111111111111111", "positions_angstrom": [[5.39, 8.342, 5.718], [2.246, 3.444, 5.802], [2.34, 6.485, 7.786], [2.081, 8.89, 11.496], [9.338, 5.291, 10.72], [6.058, 9.558, 12.767], [1.194, 2.421, 5.084], [0.856, 8.887, 6.3], [7.264, 3.788, 10.28], [4.861, 2.137, 6.416], [2.404, 6.354, 6.157], [0.125, 1.775, 7.409], [7.955, 7.507, 11.766], [1.341, 10.381, 5.863], [5.27, 7.155, 8.033], [6.27, 3.005, 6.428], [5.158, 4.375, 8.277], [3.607, 3.491, 10.104], [0.776, 1.257, 10.906], [2.297, 8.088, 10.085], [3.773, 2.955, 5.509], [7.704, 4.504, 8.312], [9.259, 9.412, 13.724], [4.101, 4.878, 12.206], [3.962, 6.274, 5.788], [1.108, 8.76, 7.898], [7.454, 7.823, 9.115], [6.443, 4.4, 7.281], [5.823, 9.786, 6.332], [7.312, 9.922, 5.743], [9.683, 8.686, 9.799], [1.628, 7.661, 5.562], [5.603, 5.455, 12.205], [6.896, 3.941, 14.726], [0.986, 2.712, 8.389], [5.941, 8.342, 8.889], [6.418, 5.698, 6.289], [5.719, 9.681, 7.96], [2.723, 2.644, 12.473], [0.96, 8.261, 12.456], [4.353, 1.982, 7.967], [0.433, 1.247, 5.906], [5.031, 0.62, 5.858], [8.786, 10.09, 6.295], [10.361, 8.17, 13.686], [5.261, 8.605, 10.303], [3.515, 8.928, 12.232], [1.553, 7.498, 8.799], [9.752, 8.802, 6.032], [9.444, 0.815, 5.444], [1.853, 4.984, 5.467], [2.985, 3.876, 11.564], [0.294, 5.042, 10.196], [5.1, 8.612, 11.946], [1.667, 10.43, 11.246], [0.15, 1.85, 12.231], [8.208, 8.357, 10.544], [6.174, 2.649, 9.769], [0.121, 3.906, 9.036], [8.699, 10.322, 7.911], [7.814, 9.996, 10.442], [8.164, 2.991, 11.278], [7.453, 4.833, 15.954], [0.489, 6.432, 9.31], [1.616, 1.956, 9.668], [2.088, 3.343, 7.401], [1.552, 4.729, 11.184], [9.113, 10.207, 9.451], [4.751, 3.064, 9.117], [9.981, 0.885, 9.959], [10.381, 4.056, 15.322], [5.295, 6.881, 6.432], [8.336, 9.451, 18.71], [7.719, 0.957, 23.699], [7.391, 9.707, 21.886], [4.662, 6.413, 19.566], [4.202, 2.834, 16.39], [0.817, 0.978, 19.981], [10.16, 0.962, 23.648], [4.863, 9.713, 21.69], [3.631, 8.096, 19.32], [4.715, 2.528, 19.601], [1.029, 4.457, 22.174], [2.468, 4.456, 23.701], [4.91, 7.961, 23.648], [8.865, 6.207, 23.274], [5.53, 3.137, 14.944], [7.719, 4.457, 23.703], [2.142, 2.707, 21.887], [9.886, 2.786, 19.546], [7.138, 8.018, 17.959], [0.826, 4.364, 20.003], [9.502, 2.542, 16.069], [6.083, 1.007, 20.024], [2.469, 0.956, 23.701], [2.998, 4.358, 16.263], [0.542, 8.44, 15.154], [0.329, 9.942, 17.687], [7.391, 2.708, 21.887], [3.614, 6.206, 23.276], [3.615, 9.705, 23.274], [6.279, 4.458, 22.176], [8.512, 6.57, 18.384], [10.101, 6.098, 19.569], [9.671, 9.781, 16.009], [2.141, 9.707, 21.886], [5.806, 4.378, 19.963], [6.201, 8.006, 20.037], [6.591, 5.0, 13.44], [3.587, 0.679, 19.411], [0.549, 2.729, 17.774], [5.788, 2.51, 17.843], [8.791, 4.457, 19.782], [6.387, 5.06, 10.818], [7.375, 0.883, 18.262], [1.028, 0.957, 22.175], [8.865, 2.707, 23.276], [10.16, 4.462, 23.645], [10.114, 2.714, 21.69], [0.342, 7.984, 20.03], [7.72, 7.957, 23.7], [1.029, 7.957, 22.173], [8.864, 9.707, 23.275], [2.469, 7.955, 23.699], [10.113, 9.716, 21.689], [10.113, 6.216, 21.689], [4.789, 9.626, 19.586], [8.157, 8.281, 16.212], [8.457, 2.776, 17.86], [1.933, 4.445, 17.939], [2.141, 6.206, 21.886], [10.072, 9.839, 19.593], [6.279, 7.957, 22.175], [5.832, 6.417, 17.916], [6.278, 0.956, 22.174], [3.243, 5.218, 19.153], [7.392, 6.206, 21.888], [10.16, 7.962, 23.645], [0.666, 5.965, 17.897], [3.614, 2.706, 23.276], [4.864, 2.713, 21.692], [4.909, 4.461, 23.647], [4.91, 0.958, 23.647], [4.863, 6.216, 21.691], [3.21, 2.806, 18.307], [9.744, 4.238, 12.951], [8.788, 1.087, 19.717], [9.762, 6.239, 16.068], [1.966, 0.958, 17.953], [8.992, 6.358, 8.086], [8.202, 0.655, 16.413], [5.933, 9.781, 17.904], [8.09, 2.862, 14.363], [9.667, 6.725, 13.711], [5.36, 7.049, 12.417], [1.977, 0.974, 13.898], [7.978, 0.893, 12.686], [0.073, 1.012, 15.374], [3.123, 1.27, 16.041], [7.222, 4.622, 18.25], [7.282, 7.699, 13.998]]}, "notes_on_the_results": {"known_limit": "Where our DFT code holds a lanthanide's 4f shell in the core, it uses pslibrary's PAW files with an added f projector. That projector was set by agreement with VASP, so a repeat in VASP isn't wholly independent. "}, "run_times": ["melt and quench of 2 cells with the learned potential PET-MAD, 64 runs (161 atoms): 2,515 to 6,656 s each on 4 vCPUs (AMD EPYC, Intel Xeon).", "r²SCAN relaxation in our DFT code, 128 runs (161 atoms): 128 to 1,848 s each on 16 vCPUs (AMD EPYC, Intel Xeon).", "HSE06 single point in our DFT code, 4 runs (161 atoms): 502 to 836 s each on 16 vCPUs (AMD EPYC, Intel Xeon)."]}